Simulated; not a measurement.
{"formula": "Ta3Cr3N", "space_group": "Fd-3m", "property": "shifts of the vibrations at Γ with pressure", "method": {"name": "harmonic modes at Γ, from force constants by displacements in r²SCAN, in cells with 2% less and more volume, with the shape and atoms relaxed, in the same magnetic order", "program": "The DFT code, with our own scripts for the modes and their slopes", "known_error": "In our only test on a metal, Sb, the slope was nearly twice the measured one, while in 14 insulators without moments, half of 62 measured slopes, all under 10 cm⁻¹ per GPa, were met within 0.4."}, "notes": ["A Grüneisen parameter is −d ln ν/d ln V, and a slope is that times the frequency over the bulk modulus, both at zero pressure and 0 K.", "In our tests, two codes' Grüneisen parameters differed by up to 0.15 for lines above 170 cm⁻¹, and mostly by up to 0.4 for those from 90 to 150, and none under 90 was compared. For a line near 90 cm⁻¹ that pressure softens fast, they were −5.9 and −4.4.", "In our tests on 20 non-magnetic metals in r²SCAN, 1.5 times the k-points along each axis changed the highest line's Grüneisen parameter by 3% or less in 18, and by 10 and 14% in the other two.", "The k-points can move a metal's low modes far: in our tests a denser mesh raised one by half in one metal, and made a large imaginary one real in another.", "The values leave out spin–orbit coupling.", "The remaining notes are on the crystal's structure and ground state.", "r²SCAN can give a metal moments that are too large, or that the real one lacks, and can choose the wrong order.", "r²SCAN puts the magnetic metals Cr, Fe and Co too low in energy beside many of their compounds, so this crystal's energy above the hull may be too high."], "caution": "Some of these results are doubtful; see the notes after them.", "values": {"highest_mode_slope_cm-1_per_GPa": 3.5, "highest_mode_gruneisen_parameter": 1.48, "least_gruneisen_parameter_of_modes_from_50_cm-1": -0.64, "modes": [{"frequency_cm-1": 87, "symmetry": "Eu", "allowed_in": "neither Raman nor infrared", "gruneisen_parameter": 1.3, "slope_cm-1_per_GPa": 0.5, "kinetic_energy_and_motion": "Ta 95%"}, {"frequency_cm-1": 112, "symmetry": "Eg", "allowed_in": "Raman", "gruneisen_parameter": 0.7, "slope_cm-1_per_GPa": 0.3, "kinetic_energy_and_motion": "Ta 98%"}, {"frequency_cm-1": 116, "symmetry": "T1g", "allowed_in": "neither Raman nor infrared", "gruneisen_parameter": 1.2, "slope_cm-1_per_GPa": 0.5, "kinetic_energy_and_motion": "Ta 96%"}, {"frequency_cm-1": 123, "symmetry": "T2g", "allowed_in": "Raman", "gruneisen_parameter": 1.4, "slope_cm-1_per_GPa": 0.7, "kinetic_energy_and_motion": "Ta 100%"}, {"frequency_cm-1": 125, "symmetry": "T2u", "allowed_in": "neither Raman nor infrared", "gruneisen_parameter": 1.7, "slope_cm-1_per_GPa": 0.8, "kinetic_energy_and_motion": "Ta 97%"}, {"frequency_cm-1": 126, "symmetry": "T1u", "allowed_in": "infrared", "gruneisen_parameter": 1.6, "slope_cm-1_per_GPa": 0.8, "kinetic_energy_and_motion": "Ta 99%"}, {"frequency_cm-1": 146, "symmetry": "T1g", "allowed_in": "neither Raman nor infrared", "gruneisen_parameter": 2.5, "slope_cm-1_per_GPa": 1.4, "kinetic_energy_and_motion": "Ta 100%"}, {"frequency_cm-1": 149, "symmetry": "T2g", "allowed_in": "Raman", "gruneisen_parameter": 1.6, "slope_cm-1_per_GPa": 0.9, "kinetic_energy_and_motion": "Ta 94%"}, {"frequency_cm-1": 150, "symmetry": "A2u", "allowed_in": "neither Raman nor infrared", "gruneisen_parameter": 1.3, "slope_cm-1_per_GPa": 0.8, "kinetic_energy_and_motion": "Ta 98%"}, {"frequency_cm-1": 156, "symmetry": "T1u", "allowed_in": "infrared", "gruneisen_parameter": 1.0, "slope_cm-1_per_GPa": 0.6, "kinetic_energy_and_motion": "Ta 64%, Cr 34%"}, {"frequency_cm-1": 169, "symmetry": "A1g", "allowed_in": "Raman", "gruneisen_parameter": 2.1, "slope_cm-1_per_GPa": 1.4, "kinetic_energy_and_motion": "Ta 99%"}, {"frequency_cm-1": 171, "symmetry": "T1u", "allowed_in": "infrared", "gruneisen_parameter": 1.49, "slope_cm-1_per_GPa": 1.0, "kinetic_energy_and_motion": "Cr 54%, Ta 45%"}, {"frequency_cm-1": 184, "symmetry": "T2u", "allowed_in": "neither Raman nor infrared", "gruneisen_parameter": 1.59, "slope_cm-1_per_GPa": 1.1, "kinetic_energy_and_motion": "Ta 86%"}, {"frequency_cm-1": 193, "symmetry": "A2u", "allowed_in": "neither Raman nor infrared", "gruneisen_parameter": -0.64, "slope_cm-1_per_GPa": -0.5, "kinetic_energy_and_motion": "Cr 98%"}, {"frequency_cm-1": 205, "symmetry": "T1u", "allowed_in": "infrared", "gruneisen_parameter": 0.79, "slope_cm-1_per_GPa": 0.6, "kinetic_energy_and_motion": "Cr 91%"}, {"frequency_cm-1": 206, "symmetry": "T2u", "allowed_in": "neither Raman nor infrared", "gruneisen_parameter": 1.27, "slope_cm-1_per_GPa": 1.0, "kinetic_energy_and_motion": "Cr 90%"}, {"frequency_cm-1": 212, "symmetry": "T1g", "allowed_in": "neither Raman nor infrared", "gruneisen_parameter": 1.11, "slope_cm-1_per_GPa": 0.9, "kinetic_energy_and_motion": "Cr 96%"}, {"frequency_cm-1": 216, "symmetry": "T2g", "allowed_in": "Raman", "gruneisen_parameter": 1.58, "slope_cm-1_per_GPa": 1.3, "kinetic_energy_and_motion": "Ta 79%, Cr 21%"}, {"frequency_cm-1": 222, "symmetry": "Eu", "allowed_in": "neither Raman nor infrared", "gruneisen_parameter": 0.4, "slope_cm-1_per_GPa": 0.3, "kinetic_energy_and_motion": "Cr 98%"}, {"frequency_cm-1": 228, "symmetry": "T2g", "allowed_in": "Raman", "gruneisen_parameter": 1.87, "slope_cm-1_per_GPa": 1.7, "kinetic_energy_and_motion": "Cr 73%, Ta 27%"}, {"frequency_cm-1": 233, "symmetry": "Eg", "allowed_in": "Raman", "gruneisen_parameter": 1.87, "slope_cm-1_per_GPa": 1.7, "kinetic_energy_and_motion": "Cr 98%"}, {"frequency_cm-1": 266, "symmetry": "T2g", "allowed_in": "Raman", "gruneisen_parameter": 1.49, "slope_cm-1_per_GPa": 1.6, "kinetic_energy_and_motion": "Cr 99%"}, {"frequency_cm-1": 279, "symmetry": "T1u", "allowed_in": "infrared", "gruneisen_parameter": 1.44, "slope_cm-1_per_GPa": 1.6, "kinetic_energy_and_motion": "Cr 97%"}, {"frequency_cm-1": 290, "symmetry": "T2u", "allowed_in": "neither Raman nor infrared", "gruneisen_parameter": 1.84, "slope_cm-1_per_GPa": 2.1, "kinetic_energy_and_motion": "Cr 97%"}, {"frequency_cm-1": 302, "symmetry": "T1u", "allowed_in": "infrared", "gruneisen_parameter": 1.79, "slope_cm-1_per_GPa": 2.1, "kinetic_energy_and_motion": "Cr 100%"}, {"frequency_cm-1": 304, "symmetry": "Eu", "allowed_in": "neither Raman nor infrared", "gruneisen_parameter": 1.89, "slope_cm-1_per_GPa": 2.2, "kinetic_energy_and_motion": "Cr 96%"}, {"frequency_cm-1": 308, "symmetry": "A1g", "allowed_in": "Raman", "gruneisen_parameter": 2.26, "slope_cm-1_per_GPa": 2.7, "kinetic_energy_and_motion": "Cr 99%"}, {"frequency_cm-1": 360, "symmetry": "A2u", "allowed_in": "neither Raman nor infrared", "gruneisen_parameter": 1.9, "slope_cm-1_per_GPa": 2.7, "kinetic_energy_and_motion": "Cr 100%"}, {"frequency_cm-1": 550, "symmetry": "T1u", "allowed_in": "infrared", "gruneisen_parameter": 1.78, "slope_cm-1_per_GPa": 3.8, "kinetic_energy_and_motion": "N 96%; stretches Ta–N"}, {"frequency_cm-1": 558, "symmetry": "T2u", "allowed_in": "neither Raman nor infrared", "gruneisen_parameter": 1.94, "slope_cm-1_per_GPa": 4.2, "kinetic_energy_and_motion": "N 96%; stretches Ta–N"}, {"frequency_cm-1": 589, "symmetry": "T1u", "allowed_in": "infrared", "gruneisen_parameter": 1.77, "slope_cm-1_per_GPa": 4.1, "kinetic_energy_and_motion": "N 98%; stretches Ta–N"}, {"frequency_cm-1": 589, "symmetry": "Eu", "allowed_in": "neither Raman nor infrared", "gruneisen_parameter": 1.79, "slope_cm-1_per_GPa": 4.1, "kinetic_energy_and_motion": "N 99%; stretches Ta–N"}, {"frequency_cm-1": 598, "symmetry": "A2u", "allowed_in": "neither Raman nor infrared", "gruneisen_parameter": 1.48, "slope_cm-1_per_GPa": 3.5, "kinetic_energy_and_motion": "N 99%; stretches Ta–N"}], "bulk_modulus_GPa": 255}, "structure": {"origin_choice": 2, "cell": {"a": 11.407}, "sites": [["Ta", "48f", 0.4321, 0.125, 0.125], ["Cr", "16c", 0, 0, 0], ["Cr", "32e", 0.2042, 0.2042, 0.2042], ["N", "16d", 0.5, 0.5, 0.5]], "relaxed_in": "r²SCAN", "starting_structure": "a calculated one from the Materials Project"}, "ground_state": {"method": "r²SCAN", "program": "dft", "energy_above_hull_meV_per_atom": 40, "magnetic_order": "ferrimagnetic"}, "notes_on_the_results": {"notes": ["If it's really a metal, free electrons largely hide the infrared lines.", "A separate calculation of its harmonic spectrum, by frozen waves, found no imaginary mode at its own wavevectors."]}, "run_times": {"this_property": ["r²SCAN relaxation in a fixed cell, 3 runs (28 atoms, 6×6×6 k-mesh, spin-polarised): from 31 s (2 steps) to 62 s (4 steps) on 16 vCPUs (AMD EPYC), summing to 2.2 min.", "r²SCAN finite-difference Γ-point phonons with their ground state, 3 runs (28 atoms, 6×6×6 k-mesh, spin-polarised): 43 to 53 min each on 16 vCPUs (Intel Xeon), summing to 2.4 h.", "Together these used 39 vCPU-hours."]}}